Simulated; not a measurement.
{"material": "amorphous Zr₀.₈Ga₀.₂O₁.₉ on GaN", "family": "amorphous insulators on GaN and silicon carbide", "design": {"channel": "GaN", "host": "Zr", "guest": "Ga", "share": 0.2, "nitrogen": 0}, "what": "one periodic stack of amorphous Zr₀.₈Ga₀.₂O₁.₉ and GaN(0001), with two interfaces", "formula": "Ga128Zr32H18N120O85", "method": "Quenched from the melt with the learned potential PET-MAD, and partly relaxed in r²SCAN with the channel's inner planes held. The barriers use this stack's line-up, HSE06 edges for the channel, and dielectric-dependent PBE0 edges for the vibrating glass. The channel is two mirrored halves, whose backs are capped with hydrogen and face each other across a gap.", "check_against_measurements": {"summary": "Barriers for holes were compared with 18 photoemission values from three groups, mostly of simple oxides on GaN. A change of insulator within one group's values was 0.63 eV off, against 1.03 eV for predicting no change, but among the metal oxides alone it was hardly better than predicting no change. Barriers for electrons failed the same check (1.6 eV off, no better than no change), and oxynitrides, the interface's own dipole and the other properties are unchecked.", "properties": {"barrier for holes": {"bar": "missed, with an error in a change of 0.63 eV, where 0.5 was allowed and predicting no change gives 1.03", "least_change_taken_as_resolved": "0.65 eV"}}, "failed": {"barrier for electrons": "an error in a change of 1.63 eV, against a bar of 0.50 and 1.60 for predicting no change"}}, "known_limit": "Against 12 measured cases on GaN and SiC, ten of this method's conduction edges were within about 0.8 eV, as often high as low. MgO's was about 3 eV too low, and that of an oxide of Al and Ti 1.5 eV too high. So a change in the barrier for electrons between insulators was no better than predicting none.", "caveats": ["By our own rule, a cell is partly crystallised if its cations' strongest Bragg peak is over half a perfect crystal's. Glassy ones have 0.15 to 0.4 of it, and some lie between.", "The hybrid's gaps of these glasses can miss those of real films by about 2 eV either way. Silica's is 9.9 eV against a measured 8.9 (Afanas'ev and Stesmans, 2000), and MgO's barriers on GaN are 2.3 eV for holes and 0.1 for electrons, against a measured 1.2 and 2.8 (Supardan and colleagues, 2019)."], "against_photoemission": "This very pair wasn't compared. In the check's ZrO₂ on GaN, the insulator's conduction edge over the channel's valence edge is 0.32 eV below one group's measured value, and the barrier for holes is 0.75 eV above one group's measured value. This design may miss by another amount.", "quench_ps": 13.8, "partly_crystallised": false, "strongest_bragg_peak_of_the_cations": 0.329, "barriers_ev": {"electrons": 1.467, "holes": 0.912}, "r2scan_gap_at_one_k_point_ev": 2.321, "largest_force_left_ev_angstrom": 0.04, "structure_from_learned_potential": {"lattice_angstrom": [[9.567, 5.524, 0.0], [-9.567, 5.524, 0.0], [0.0, 0.0, 46.747]], "sites_fractional": [["Ga", 0.0047, 0.5058, 0.599], ["Ga", 0.1637, 0.8343, 0.5967], ["Ga", 0.0034, 0.0069, 0.599], ["Ga", 0.1687, 0.3435, 0.5994], ["Ga", 0.3328, 0.6743, 0.6015], ["Ga", 0.338, 0.1749, 0.6], ["Ga", 0.5003, 0.5032, 0.6011], ["Ga", 0.6667, 0.8373, 0.6014], ["Ga", 0.5007, 0.004, 0.6011], ["Ga", 0.6667, 0.3382, 0.6009], ["Ga", 0.8302, 0.6706, 0.5999], ["Ga", 0.8323, 0.17, 0.6002], ["N", 0.1686, 0.6704, 0.585], ["N", 0.3338, 0.0053, 0.5869], ["N", 0.1697, 0.1744, 0.5867], ["N", 0.3366, 0.509, 0.5871], ["N", 0.5008, 0.8373, 0.5871], ["N", 0.5029, 0.3394, 0.5862], ["N", 0.6639, 0.6705, 0.5866], ["N", 0.8341, 0.0029, 0.5872], ["N", 0.6652, 0.1707, 0.5867], ["N", 0.8346, 0.5048, 0.5871], ["N", 0.9978, 0.8378, 0.5856], ["N", 0.9992, 0.3346, 0.5859], ["Ga", 0.1673, 0.6665, 0.5439], ["Ga", 0.3344, 0.0013, 0.5447], ["Ga", 0.1674, 0.1678, 0.5447], ["Ga", 0.3344, 0.5018, 0.5451], ["Ga", 0.5, 0.8335, 0.5453], ["Ga", 0.5008, 0.3345, 0.5447], ["Ga", 0.6659, 0.6672, 0.545], ["Ga", 0.8329, 1.0, 0.545], ["Ga", 0.6662, 0.1672, 0.545], ["Ga", 0.8333, 0.5004, 0.545], ["Ga", 0.9991, 0.8336, 0.5441], ["Ga", 0.9997, 0.333, 0.5445], ["N", 0.0, 0.5, 0.531], ["N", 0.1667, 0.8333, 0.531], ["N", 0.0, 0.0, 0.531], ["N", 0.1667, 0.3333, 0.531], ["N", 0.3333, 0.6667, 0.531], ["N", 0.3333, 0.1667, 0.531], ["N", 0.5, 0.5, 0.531], ["N", 0.6667, 0.8333, 0.531], ["N", 0.5, 0.0, 0.531], ["N", 0.6667, 0.3333, 0.531], ["N", 0.8333, 0.6667, 0.531], ["N", 0.8333, 0.1667, 0.531], ["Ga", 0.0, 0.5, 0.4891], ["Ga", 0.1667, 0.8333, 0.4891], ["Ga", 0.0, 0.0, 0.4891], ["Ga", 0.1667, 0.3333, 0.4891], ["Ga", 0.3333, 0.6667, 0.4891], ["Ga", 0.3333, 0.1667, 0.4891], ["Ga", 0.5, 0.5, 0.4891], ["Ga", 0.6667, 0.8333, 0.4891], ["Ga", 0.5, 0.0, 0.4891], ["Ga", 0.6667, 0.3333, 0.4891], ["Ga", 0.8333, 0.6667, 0.4891], ["Ga", 0.8333, 0.1667, 0.4891], ["N", 0.1667, 0.6667, 0.4754], ["N", 0.3333, 1.0, 0.4754], ["N", 0.1667, 0.1667, 0.4754], ["N", 0.3333, 0.5, 0.4754], ["N", 0.5, 0.8333, 0.4754], ["N", 0.5, 0.3333, 0.4754], ["N", 0.6667, 0.6667, 0.4754], ["N", 0.8333, 1.0, 0.4754], ["N", 0.6667, 0.1667, 0.4754], ["N", 0.8333, 0.5, 0.4754], ["N", 0.0, 0.8333, 0.4754], ["N", 1.0, 0.3333, 0.4754], ["Ga", 0.1667, 0.6667, 0.4335], ["Ga", 0.3333, 1.0, 0.4335], ["Ga", 0.1667, 0.1667, 0.4335], ["Ga", 0.3333, 0.5, 0.4335], ["Ga", 0.5, 0.8333, 0.4335], ["Ga", 0.5, 0.3333, 0.4335], ["Ga", 0.6667, 0.6667, 0.4335], ["Ga", 0.8333, 1.0, 0.4335], ["Ga", 0.6667, 0.1667, 0.4335], ["Ga", 0.8333, 0.5, 0.4335], ["Ga", 0.0, 0.8333, 0.4335], ["Ga", 1.0, 0.3333, 0.4335], ["N", 0.0, 0.5, 0.4198], ["N", 0.1667, 0.8333, 0.4198], ["N", 0.0, 0.0, 0.4198], ["N", 0.1667, 0.3333, 0.4198], ["N", 0.3333, 0.6667, 0.4198], ["N", 0.3333, 0.1667, 0.4198], ["N", 0.5, 0.5, 0.4198], ["N", 0.6667, 0.8333, 0.4198], ["N", 0.5, 0.0, 0.4198], ["N", 0.6667, 0.3333, 0.4198], ["N", 0.8333, 0.6667, 0.4198], ["N", 0.8333, 0.1667, 0.4198], ["Ga", 0.0, 0.5, 0.378], ["Ga", 0.1667, 0.8333, 0.378], ["Ga", 0.0, 0.0, 0.378], ["Ga", 0.1667, 0.3333, 0.378], ["Ga", 0.3333, 0.6667, 0.378], ["Ga", 0.3333, 0.1667, 0.378], ["Ga", 0.5, 0.5, 0.378], ["Ga", 0.6667, 0.8333, 0.378], ["Ga", 0.5, 0.0, 0.378], ["Ga", 0.6667, 0.3333, 0.378], ["Ga", 0.8333, 0.6667, 0.378], ["Ga", 0.8333, 0.1667, 0.378], ["N", 0.1667, 0.6667, 0.3643], ["N", 0.3333, 1.0, 0.3643], ["N", 0.1667, 0.1667, 0.3643], ["N", 0.3333, 0.5, 0.3643], ["N", 0.5, 0.8333, 0.3643], ["N", 0.5, 0.3333, 0.3643], ["N", 0.6667, 0.6667, 0.3643], ["N", 0.8333, 1.0, 0.3643], ["N", 0.6667, 0.1667, 0.3643], ["N", 0.8333, 0.5, 0.3643], ["N", 0.0, 0.8333, 0.3643], ["N", 1.0, 0.3333, 0.3643], ["H", 0.3333, 1.0, 0.3425], ["H", 0.1667, 0.1667, 0.3425], ["H", 0.3333, 0.5, 0.3425], ["H", 0.5, 0.8333, 0.3425], ["H", 0.6667, 0.6667, 0.3425], ["H", 0.6667, 0.1667, 0.3425], ["H", 0.8333, 0.5, 0.3425], ["H", 0.0, 0.8333, 0.3425], ["H", 1.0, 0.3333, 0.3425], ["Ga", 0.004, 0.4998, 0.9987], ["Ga", 0.1662, 0.8293, 0.001], ["Ga", 0.0064, 0.9984, 0.0022], ["Ga", 0.1694, 0.3317, 0.9998], ["Ga", 0.3367, 0.664, 0.0008], ["Ga", 0.3348, 0.1652, 0.9994], ["Ga", 0.4992, 0.496, 0.9993], ["Ga", 0.6689, 0.8321, 0.0073], ["Ga", 0.5011, 0.9996, 0.0007], ["Ga", 0.6697, 0.3339, 0.9985], ["Ga", 0.8374, 0.6641, 0.9959], ["Ga", 0.8363, 0.1675, 0.0005], ["N", 0.169, 0.6642, 0.0139], ["N", 0.3326, 0.9969, 0.0143], ["N", 0.1713, 0.1677, 0.0146], ["N", 0.3361, 0.4967, 0.0143], ["N", 0.5024, 0.8328, 0.0144], ["N", 0.503, 0.3312, 0.0133], ["N", 0.671, 0.6649, 0.0125], ["N", 0.8358, 0.0001, 0.0143], ["N", 0.6688, 0.1668, 0.0132], ["N", 0.837, 0.5006, 0.0127], ["N", 0.9977, 0.8268, 0.0136], ["N", 0.0024, 0.3337, 0.0138], ["Ga", 0.1663, 0.6659, 0.0555], ["Ga", 0.3327, 0.9999, 0.0555], ["Ga", 0.1684, 0.1679, 0.0557], ["Ga", 0.3336, 0.4989, 0.0555], ["Ga", 0.4986, 0.8333, 0.0565], ["Ga", 0.5004, 0.3324, 0.0549], ["Ga", 0.6677, 0.6641, 0.0555], ["Ga", 0.8352, 0.002, 0.0565], ["Ga", 0.667, 0.1674, 0.0552], ["Ga", 0.8341, 0.5003, 0.0545], ["Ga", 0.9992, 0.8313, 0.0553], ["Ga", 0.001, 0.3344, 0.0553], ["N", 0.0, 0.5, 0.0692], ["N", 0.1667, 0.8333, 0.0692], ["N", 0.0, 0.0, 0.0692], ["N", 0.1667, 0.3333, 0.0692], ["N", 0.3333, 0.6667, 0.0692], ["N", 0.3333, 0.1667, 0.0692], ["N", 0.5, 0.5, 0.0692], ["N", 0.6667, 0.8333, 0.0692], ["N", 0.5, 0.0, 0.0692], ["N", 0.6667, 0.3333, 0.0692], ["N", 0.8333, 0.6667, 0.0692], ["N", 0.8333, 0.1667, 0.0692], ["Ga", 0.0, 0.5, 0.1111], ["Ga", 0.1667, 0.8333, 0.1111], ["Ga", 0.0, 0.0, 0.1111], ["Ga", 0.1667, 0.3333, 0.1111], ["Ga", 0.3333, 0.6667, 0.1111], ["Ga", 0.3333, 0.1667, 0.1111], ["Ga", 0.5, 0.5, 0.1111], ["Ga", 0.6667, 0.8333, 0.1111], ["Ga", 0.5, 0.0, 0.1111], ["Ga", 0.6667, 0.3333, 0.1111], ["Ga", 0.8333, 0.6667, 0.1111], ["Ga", 0.8333, 0.1667, 0.1111], ["N", 0.1667, 0.6667, 0.1248], ["N", 0.3333, 1.0, 0.1248], ["N", 0.1667, 0.1667, 0.1248], ["N", 0.3333, 0.5, 0.1248], ["N", 0.5, 0.8333, 0.1248], ["N", 0.5, 0.3333, 0.1248], ["N", 0.6667, 0.6667, 0.1248], ["N", 0.8333, 1.0, 0.1248], ["N", 0.6667, 0.1667, 0.1248], ["N", 0.8333, 0.5, 0.1248], ["N", 0.0, 0.8333, 0.1248], ["N", 1.0, 0.3333, 0.1248], ["Ga", 0.1667, 0.6667, 0.1667], ["Ga", 0.3333, 1.0, 0.1667], ["Ga", 0.1667, 0.1667, 0.1667], ["Ga", 0.3333, 0.5, 0.1667], ["Ga", 0.5, 0.8333, 0.1667], ["Ga", 0.5, 0.3333, 0.1667], ["Ga", 0.6667, 0.6667, 0.1667], ["Ga", 0.8333, 1.0, 0.1667], ["Ga", 0.6667, 0.1667, 0.1667], ["Ga", 0.8333, 0.5, 0.1667], ["Ga", 0.0, 0.8333, 0.1667], ["Ga", 1.0, 0.3333, 0.1667], ["N", 0.0, 0.5, 0.1804], ["N", 0.1667, 0.8333, 0.1804], ["N", 0.0, 0.0, 0.1804], ["N", 0.1667, 0.3333, 0.1804], ["N", 0.3333, 0.6667, 0.1804], ["N", 0.3333, 0.1667, 0.1804], ["N", 0.5, 0.5, 0.1804], ["N", 0.6667, 0.8333, 0.1804], ["N", 0.5, 0.0, 0.1804], ["N", 0.6667, 0.3333, 0.1804], ["N", 0.8333, 0.6667, 0.1804], ["N", 0.8333, 0.1667, 0.1804], ["Ga", 0.0, 0.5, 0.2222], ["Ga", 0.1667, 0.8333, 0.2222], ["Ga", 0.0, 0.0, 0.2222], ["Ga", 0.1667, 0.3333, 0.2222], ["Ga", 0.3333, 0.6667, 0.2222], ["Ga", 0.3333, 0.1667, 0.2222], ["Ga", 0.5, 0.5, 0.2222], ["Ga", 0.6667, 0.8333, 0.2222], ["Ga", 0.5, 0.0, 0.2222], ["Ga", 0.6667, 0.3333, 0.2222], ["Ga", 0.8333, 0.6667, 0.2222], ["Ga", 0.8333, 0.1667, 0.2222], ["N", 0.1667, 0.6667, 0.2359], ["N", 0.3333, 1.0, 0.2359], ["N", 0.1667, 0.1667, 0.2359], ["N", 0.3333, 0.5, 0.2359], ["N", 0.5, 0.8333, 0.2359], ["N", 0.5, 0.3333, 0.2359], ["N", 0.6667, 0.6667, 0.2359], ["N", 0.8333, 1.0, 0.2359], ["N", 0.6667, 0.1667, 0.2359], ["N", 0.8333, 0.5, 0.2359], ["N", 0.0, 0.8333, 0.2359], ["N", 1.0, 0.3333, 0.2359], ["H", 0.3333, 1.0, 0.2577], ["H", 0.1667, 0.1667, 0.2577], ["H", 0.3333, 0.5, 0.2577], ["H", 0.5, 0.8333, 0.2577], ["H", 0.6667, 0.6667, 0.2577], ["H", 0.6667, 0.1667, 0.2577], ["H", 0.8333, 0.5, 0.2577], ["H", 0.0, 0.8333, 0.2577], ["H", 1.0, 0.3333, 0.2577], ["O", 0.0378, 0.8369, 0.9049], ["Zr", 0.1227, 0.3125, 0.8796], ["Zr", 0.8559, 0.3778, 0.6629], ["O", 0.6289, 0.6175, 0.9019], ["Ga", 0.8717, 0.3848, 0.7695], ["O", 0.1263, 0.0005, 0.8552], ["O", 0.8432, 0.7853, 0.6891], ["O", 0.6238, 0.5037, 0.6893], ["O", 0.516, 0.503, 0.6408], ["O", 0.0185, 0.4931, 0.6375], ["O", 0.0358, 0.4171, 0.8541], ["O", 0.3343, 0.6387, 0.8536], ["O", 0.6988, 0.3516, 0.959], ["Zr", 0.7887, 0.5624, 0.7186], ["Ga", 0.7132, 0.8116, 0.8968], ["O", 0.8227, 0.9598, 0.7666], ["Zr", 0.245, 0.1065, 0.7194], ["O", 0.9493, 0.5438, 0.7447], ["Zr", 0.6464, 0.9659, 0.7785], ["Zr", 0.023, 0.2507, 0.7174], ["O", 0.9609, 0.6128, 0.8435], ["Zr", 0.0209, 0.6863, 0.9285], ["O", 0.4057, 0.09, 0.745], ["O", 0.8571, 0.9621, 0.9133], ["O", 0.8583, 0.0677, 0.6949], ["O", 0.5441, 0.5107, 0.7741], ["O", 0.8715, 0.4934, 0.9054], ["Zr", 0.562, 0.1837, 0.8855], ["O", 0.1794, 0.9314, 0.6859], ["O", 0.1788, 0.4714, 0.7212], ["Ga", 0.186, 0.1996, 0.6537], ["Ga", 0.1242, 0.6012, 0.7296], ["Zr", 0.2132, 0.5146, 0.671], ["O", 0.8389, 0.6457, 0.9556], ["O", 0.4861, 0.9838, 0.6404], ["O", 0.7149, 0.1815, 0.9071], ["O", 0.8082, 0.1652, 0.6392], ["O", 0.1437, 0.7386, 0.7984], ["O", 0.1411, 0.9387, 0.7505], ["Zr", 0.9589, 0.2357, 0.8183], ["Zr", 0.5014, 0.3228, 0.764], ["Zr", 0.6306, 0.671, 0.6685], ["O", 0.7576, 0.129, 0.8076], ["O", 0.1588, 0.8214, 0.961], ["O", 0.1893, 0.9912, 0.8036], ["Zr", 0.5685, 0.1476, 0.717], ["Zr", 0.5832, 0.1775, 0.8193], ["Ga", 0.7468, 0.7794, 0.83], ["O", 0.6299, 0.8256, 0.8098], ["O", 0.1153, 0.1509, 0.9029], ["O", 0.481, 0.982, 0.9622], ["O", 0.1412, 0.8163, 0.6361], ["O", 0.6383, 0.8259, 0.6993], ["O", 0.0384, 0.025, 0.6398], ["O", 0.3998, 0.99, 0.9015], ["O", 0.6086, 0.0052, 0.7385], ["Zr", 0.021, 0.9877, 0.7776], ["Zr", 0.0005, 0.8452, 0.6606], ["O", 0.6681, 0.3479, 0.6411], ["O", 0.2942, 0.3519, 0.8522], ["Zr", 0.8356, 0.3188, 0.9346], ["O", 0.3071, 0.6833, 0.641], ["O", 0.997, 0.4217, 0.8], ["O", 0.5475, 0.3269, 0.9074], ["O", 0.3411, 0.6451, 0.9628], ["Zr", 0.4856, 0.6281, 0.7939], ["O", 0.4184, 0.6113, 0.6872], ["Zr", 0.6885, 0.0163, 0.6684], ["Zr", 0.2034, 0.519, 0.9362], ["Zr", 0.4521, 0.565, 0.8717], ["Zr", 0.0009, 0.1385, 0.9392], ["O", 0.4739, 0.9355, 0.6929], ["O", 0.0288, 0.0667, 0.7335], ["O", 0.2323, 0.797, 0.8489], ["O", 0.6565, 0.3547, 0.7328], ["O", 0.4415, 0.199, 0.6923], ["O", 0.8259, 0.7027, 0.6384], ["Zr", 0.3059, 0.857, 0.6633], ["Zr", 0.4422, 0.7649, 0.7184], ["O", 0.3482, 0.2097, 0.6395], ["O", 0.663, 0.8444, 0.6417], ["O", 0.4767, 0.9916, 0.7937], ["O", 0.5218, 0.4936, 0.9611], ["O", 0.2886, 0.5683, 0.7988], ["O", 0.815, 0.7286, 0.7409], ["Zr", 0.403, 0.8477, 0.8721], ["O", 0.0149, 0.5031, 0.9583], ["O", 0.0095, 0.3513, 0.6819], ["O", 0.3185, 0.2685, 0.7454], ["O", 0.8984, 0.5468, 0.6867], ["O", 0.8298, 0.8398, 0.8647], ["O", 0.0129, 0.0088, 0.9641], ["O", 0.577, 0.6051, 0.8352], ["O", 0.4322, 0.175, 0.8515], ["Zr", 0.2728, 0.1721, 0.8325], ["O", 0.2198, 0.6882, 0.6923], ["O", 0.5212, 0.754, 0.7579], ["O", 0.6926, 0.316, 0.786], ["O", 0.2979, 0.4749, 0.9026], ["O", 0.2787, 0.7622, 0.7451], ["O", 0.7178, 0.3077, 0.8528], ["Ga", 0.0023, 0.9671, 0.8868], ["O", 0.1852, 0.6706, 0.9137], ["Zr", 0.0689, 0.8171, 0.8325], ["Zr", 0.2812, 0.9071, 0.7734], ["Ga", 0.8856, 0.4563, 0.8657], ["O", 0.0822, 0.1675, 0.7993], ["O", 0.9846, 0.1582, 0.8541], ["Zr", 0.647, 0.4925, 0.9333], ["O", 0.1901, 0.358, 0.6393], ["O", 0.1539, 0.3268, 0.9606], ["O", 0.5413, 0.0178, 0.8529], ["O", 0.5398, 0.7803, 0.8858], ["O", 0.1831, 0.221, 0.6918], ["O", 0.851, 0.1737, 0.9608], ["O", 0.7108, 0.2011, 0.6861], ["Ga", 0.5169, 0.3406, 0.6625], ["Zr", 0.818, 0.8992, 0.7239], ["O", 0.9025, 0.2643, 0.7468], ["Zr", 0.1625, 0.5963, 0.8253], ["Zr", 0.3314, 0.9849, 0.9424], ["O", 0.3358, 0.1427, 0.9608], ["O", 0.4316, 0.2269, 0.8015], ["O", 0.0169, 0.3303, 0.9147], ["O", 0.9081, 0.8291, 0.8084]]}, "structure_after_r2scan": {"lattice_angstrom": [[9.567, 5.524, 0.0], [-9.567, 5.524, 0.0], [0.0, 0.0, 46.747]], "sites_fractional": [["Ga", 0.0035, 0.5038, 0.5996], ["Ga", 0.1619, 0.8322, 0.5975], ["Ga", 0.002, 0.0044, 0.5996], ["Ga", 0.1676, 0.3411, 0.5995], ["Ga", 0.3319, 0.6729, 0.6014], ["Ga", 0.3369, 0.1732, 0.6001], ["Ga", 0.4999, 0.5015, 0.6014], ["Ga", 0.6657, 0.8363, 0.6013], ["Ga", 0.4996, 0.0024, 0.6014], ["Ga", 0.6661, 0.3371, 0.6014], ["Ga", 0.8294, 0.6699, 0.6003], ["Ga", 0.8316, 0.1688, 0.6006], ["N", 0.167, 0.6686, 0.5852], ["N", 0.3323, 0.0032, 0.5872], ["N", 0.1684, 0.1723, 0.5868], ["N", 0.3358, 0.507, 0.5874], ["N", 0.4999, 0.8364, 0.5871], ["N", 0.5023, 0.3378, 0.5864], ["N", 0.6632, 0.6693, 0.5867], ["N", 0.8338, 0.0021, 0.5873], ["N", 0.6643, 0.1698, 0.587], ["N", 0.834, 0.5038, 0.5875], ["N", 0.9969, 0.8365, 0.5858], ["N", 0.9986, 0.3337, 0.5862], ["Ga", 0.167, 0.6663, 0.5441], ["Ga", 0.3341, 0.001, 0.545], ["Ga", 0.167, 0.1675, 0.5448], ["Ga", 0.3344, 0.5017, 0.5452], ["Ga", 0.4999, 0.8335, 0.5452], ["Ga", 0.5009, 0.3344, 0.5448], ["Ga", 0.6658, 0.6671, 0.5451], ["Ga", 0.833, 0.0, 0.5451], ["Ga", 0.666, 0.1671, 0.5452], ["Ga", 0.8332, 0.5004, 0.5452], ["Ga", 0.999, 0.8335, 0.5443], ["Ga", 0.9996, 0.333, 0.5446], ["N", 0.0, 0.5, 0.531], ["N", 0.1667, 0.8333, 0.531], ["N", 0.0, 0.0, 0.531], ["N", 0.1667, 0.3333, 0.531], ["N", 0.3333, 0.6667, 0.531], ["N", 0.3333, 0.1667, 0.531], ["N", 0.5, 0.5, 0.531], ["N", 0.6667, 0.8333, 0.531], ["N", 0.5, 0.0, 0.531], ["N", 0.6667, 0.3333, 0.531], ["N", 0.8333, 0.6667, 0.531], ["N", 0.8333, 0.1667, 0.531], ["Ga", 0.0, 0.5, 0.4891], ["Ga", 0.1667, 0.8333, 0.4891], ["Ga", 0.0, 0.0, 0.4891], ["Ga", 0.1667, 0.3333, 0.4891], ["Ga", 0.3333, 0.6667, 0.4891], ["Ga", 0.3333, 0.1667, 0.4891], ["Ga", 0.5, 0.5, 0.4891], ["Ga", 0.6667, 0.8333, 0.4891], ["Ga", 0.5, 0.0, 0.4891], ["Ga", 0.6667, 0.3333, 0.4891], ["Ga", 0.8333, 0.6667, 0.4891], ["Ga", 0.8333, 0.1667, 0.4891], ["N", 0.1667, 0.6667, 0.4754], ["N", 0.3333, 1.0, 0.4754], ["N", 0.1667, 0.1667, 0.4754], ["N", 0.3333, 0.5, 0.4754], ["N", 0.5, 0.8333, 0.4754], ["N", 0.5, 0.3333, 0.4754], ["N", 0.6667, 0.6667, 0.4754], ["N", 0.8333, 1.0, 0.4754], ["N", 0.6667, 0.1667, 0.4754], ["N", 0.8333, 0.5, 0.4754], ["N", 0.0, 0.8333, 0.4754], ["N", 1.0, 0.3333, 0.4754], ["Ga", 0.1667, 0.6667, 0.4335], ["Ga", 0.3333, 1.0, 0.4335], ["Ga", 0.1667, 0.1667, 0.4335], ["Ga", 0.3333, 0.5, 0.4335], ["Ga", 0.5, 0.8333, 0.4335], ["Ga", 0.5, 0.3333, 0.4335], ["Ga", 0.6667, 0.6667, 0.4335], ["Ga", 0.8333, 1.0, 0.4335], ["Ga", 0.6667, 0.1667, 0.4335], ["Ga", 0.8333, 0.5, 0.4335], ["Ga", 0.0, 0.8333, 0.4335], ["Ga", 1.0, 0.3333, 0.4335], ["N", 0.0, 0.5, 0.4198], ["N", 0.1667, 0.8333, 0.4198], ["N", 0.0, 0.0, 0.4198], ["N", 0.1667, 0.3333, 0.4198], ["N", 0.3333, 0.6667, 0.4198], ["N", 0.3333, 0.1667, 0.4198], ["N", 0.5, 0.5, 0.4198], ["N", 0.6667, 0.8333, 0.4198], ["N", 0.5, 0.0, 0.4198], ["N", 0.6667, 0.3333, 0.4198], ["N", 0.8333, 0.6667, 0.4198], ["N", 0.8333, 0.1667, 0.4198], ["Ga", 0.0, 0.5, 0.378], ["Ga", 0.1667, 0.8333, 0.378], ["Ga", 0.0, 0.0, 0.378], ["Ga", 0.1667, 0.3333, 0.378], ["Ga", 0.3333, 0.6667, 0.378], ["Ga", 0.3333, 0.1667, 0.378], ["Ga", 0.5, 0.5, 0.378], ["Ga", 0.6667, 0.8333, 0.378], ["Ga", 0.5, 0.0, 0.378], ["Ga", 0.6667, 0.3333, 0.378], ["Ga", 0.8333, 0.6667, 0.378], ["Ga", 0.8333, 0.1667, 0.378], ["N", 0.1667, 0.6667, 0.3643], ["N", 0.3333, 1.0, 0.3643], ["N", 0.1667, 0.1667, 0.3643], ["N", 0.3333, 0.5, 0.3643], ["N", 0.5, 0.8333, 0.3643], ["N", 0.5, 0.3333, 0.3643], ["N", 0.6667, 0.6667, 0.3643], ["N", 0.8333, 1.0, 0.3643], ["N", 0.6667, 0.1667, 0.3643], ["N", 0.8333, 0.5, 0.3643], ["N", 0.0, 0.8333, 0.3643], ["N", 1.0, 0.3333, 0.3643], ["H", 0.3333, 1.0, 0.3425], ["H", 0.1667, 0.1667, 0.3425], ["H", 0.3333, 0.5, 0.3425], ["H", 0.5, 0.8333, 0.3425], ["H", 0.6667, 0.6667, 0.3425], ["H", 0.6667, 0.1667, 0.3425], ["H", 0.8333, 0.5, 0.3425], ["H", 0.0, 0.8333, 0.3425], ["H", 1.0, 0.3333, 0.3425], ["Ga", 0.0017, 0.4977, 0.9982], ["Ga", 0.1638, 0.8275, 0.0009], ["Ga", 0.0049, 0.998, 0.0012], ["Ga", 0.167, 0.3294, 0.9985], ["Ga", 0.3339, 0.6613, 0.9998], ["Ga", 0.3334, 0.1627, 0.9989], ["Ga", 0.4978, 0.4944, 0.999], ["Ga", 0.6677, 0.8308, 0.0068], ["Ga", 0.499, 0.9967, 0.0004], ["Ga", 0.6677, 0.3323, 0.9984], ["Ga", 0.8348, 0.6621, 0.9959], ["Ga", 0.8343, 0.1658, 0.9998], ["N", 0.1671, 0.6623, 0.0135], ["N", 0.3311, 0.9949, 0.0142], ["N", 0.1702, 0.1666, 0.014], ["N", 0.3338, 0.4945, 0.0137], ["N", 0.5, 0.8296, 0.0141], ["N", 0.5012, 0.3294, 0.013], ["N", 0.6693, 0.6634, 0.0125], ["N", 0.8347, 0.9993, 0.0139], ["N", 0.6669, 0.1648, 0.0129], ["N", 0.8354, 0.4989, 0.0125], ["N", 0.996, 0.8265, 0.0133], ["N", 0.0008, 0.3319, 0.0133], ["Ga", 0.1661, 0.6656, 0.0551], ["Ga", 0.3325, 0.9998, 0.0554], ["Ga", 0.1684, 0.168, 0.0552], ["Ga", 0.333, 0.4984, 0.0551], ["Ga", 0.4981, 0.8328, 0.0562], ["Ga", 0.5, 0.3321, 0.0548], ["Ga", 0.6675, 0.664, 0.0554], ["Ga", 0.8351, 0.0019, 0.0562], ["Ga", 0.6668, 0.1673, 0.055], ["Ga", 0.834, 0.5, 0.0544], ["Ga", 0.9989, 0.8315, 0.0551], ["Ga", 0.001, 0.3342, 0.0549], ["N", 0.0, 0.5, 0.0692], ["N", 0.1667, 0.8333, 0.0692], ["N", 0.0, 0.0, 0.0692], ["N", 0.1667, 0.3333, 0.0692], ["N", 0.3333, 0.6667, 0.0692], ["N", 0.3333, 0.1667, 0.0692], ["N", 0.5, 0.5, 0.0692], ["N", 0.6667, 0.8333, 0.0692], ["N", 0.5, 0.0, 0.0692], ["N", 0.6667, 0.3333, 0.0692], ["N", 0.8333, 0.6667, 0.0692], ["N", 0.8333, 0.1667, 0.0692], ["Ga", 0.0, 0.5, 0.1111], ["Ga", 0.1667, 0.8333, 0.1111], ["Ga", 0.0, 0.0, 0.1111], ["Ga", 0.1667, 0.3333, 0.1111], ["Ga", 0.3333, 0.6667, 0.1111], ["Ga", 0.3333, 0.1667, 0.1111], ["Ga", 0.5, 0.5, 0.1111], ["Ga", 0.6667, 0.8333, 0.1111], ["Ga", 0.5, 0.0, 0.1111], ["Ga", 0.6667, 0.3333, 0.1111], ["Ga", 0.8333, 0.6667, 0.1111], ["Ga", 0.8333, 0.1667, 0.1111], ["N", 0.1667, 0.6667, 0.1248], ["N", 0.3333, 1.0, 0.1248], ["N", 0.1667, 0.1667, 0.1248], ["N", 0.3333, 0.5, 0.1248], ["N", 0.5, 0.8333, 0.1248], ["N", 0.5, 0.3333, 0.1248], ["N", 0.6667, 0.6667, 0.1248], ["N", 0.8333, 1.0, 0.1248], ["N", 0.6667, 0.1667, 0.1248], ["N", 0.8333, 0.5, 0.1248], ["N", 0.0, 0.8333, 0.1248], ["N", 1.0, 0.3333, 0.1248], ["Ga", 0.1667, 0.6667, 0.1667], ["Ga", 0.3333, 1.0, 0.1667], ["Ga", 0.1667, 0.1667, 0.1667], ["Ga", 0.3333, 0.5, 0.1667], ["Ga", 0.5, 0.8333, 0.1667], ["Ga", 0.5, 0.3333, 0.1667], ["Ga", 0.6667, 0.6667, 0.1667], ["Ga", 0.8333, 1.0, 0.1667], ["Ga", 0.6667, 0.1667, 0.1667], ["Ga", 0.8333, 0.5, 0.1667], ["Ga", 0.0, 0.8333, 0.1667], ["Ga", 1.0, 0.3333, 0.1667], ["N", 0.0, 0.5, 0.1804], ["N", 0.1667, 0.8333, 0.1804], ["N", 0.0, 0.0, 0.1804], ["N", 0.1667, 0.3333, 0.1804], ["N", 0.3333, 0.6667, 0.1804], ["N", 0.3333, 0.1667, 0.1804], ["N", 0.5, 0.5, 0.1804], ["N", 0.6667, 0.8333, 0.1804], ["N", 0.5, 0.0, 0.1804], ["N", 0.6667, 0.3333, 0.1804], ["N", 0.8333, 0.6667, 0.1804], ["N", 0.8333, 0.1667, 0.1804], ["Ga", 0.0, 0.5, 0.2222], ["Ga", 0.1667, 0.8333, 0.2222], ["Ga", 0.0, 0.0, 0.2222], ["Ga", 0.1667, 0.3333, 0.2222], ["Ga", 0.3333, 0.6667, 0.2222], ["Ga", 0.3333, 0.1667, 0.2222], ["Ga", 0.5, 0.5, 0.2222], ["Ga", 0.6667, 0.8333, 0.2222], ["Ga", 0.5, 0.0, 0.2222], ["Ga", 0.6667, 0.3333, 0.2222], ["Ga", 0.8333, 0.6667, 0.2222], ["Ga", 0.8333, 0.1667, 0.2222], ["N", 0.1667, 0.6667, 0.2359], ["N", 0.3333, 1.0, 0.2359], ["N", 0.1667, 0.1667, 0.2359], ["N", 0.3333, 0.5, 0.2359], ["N", 0.5, 0.8333, 0.2359], ["N", 0.5, 0.3333, 0.2359], ["N", 0.6667, 0.6667, 0.2359], ["N", 0.8333, 1.0, 0.2359], ["N", 0.6667, 0.1667, 0.2359], ["N", 0.8333, 0.5, 0.2359], ["N", 0.0, 0.8333, 0.2359], ["N", 1.0, 0.3333, 0.2359], ["H", 0.3333, 1.0, 0.2577], ["H", 0.1667, 0.1667, 0.2577], ["H", 0.3333, 0.5, 0.2577], ["H", 0.5, 0.8333, 0.2577], ["H", 0.6667, 0.6667, 0.2577], ["H", 0.6667, 0.1667, 0.2577], ["H", 0.8333, 0.5, 0.2577], ["H", 0.0, 0.8333, 0.2577], ["H", 1.0, 0.3333, 0.2577], ["O", 0.0308, 0.8331, 0.9047], ["Zr", 0.1052, 0.3148, 0.8752], ["Zr", 0.8536, 0.3795, 0.6646], ["O", 0.6195, 0.6082, 0.9005], ["Ga", 0.8712, 0.3865, 0.7702], ["O", 0.1113, 0.9921, 0.8533], ["O", 0.8373, 0.782, 0.6906], ["O", 0.6248, 0.5067, 0.6906], ["O", 0.5174, 0.4999, 0.641], ["O", 0.0144, 0.4882, 0.6383], ["O", 0.0419, 0.4555, 0.8592], ["O", 0.3449, 0.6387, 0.8498], ["O", 0.6905, 0.3456, 0.9588], ["Zr", 0.7906, 0.5728, 0.7199], ["Ga", 0.6996, 0.804, 0.8969], ["O", 0.8359, 0.9831, 0.7694], ["Zr", 0.2467, 0.1013, 0.7193], ["O", 0.9483, 0.54, 0.7445], ["Zr", 0.6362, 0.9555, 0.7794], ["Zr", 0.0341, 0.2497, 0.7178], ["O", 0.919, 0.6189, 0.8458], ["Zr", 0.012, 0.682, 0.9287], ["O", 0.4073, 0.0849, 0.7447], ["O", 0.8426, 0.9497, 0.9145], ["O", 0.8581, 0.0708, 0.6959], ["O", 0.5583, 0.5135, 0.77], ["O", 0.8547, 0.4906, 0.9064], ["Zr", 0.5482, 0.1801, 0.8845], ["O", 0.1807, 0.93, 0.6856], ["O", 0.1866, 0.4722, 0.7203], ["Ga", 0.1833, 0.1938, 0.6537], ["Ga", 0.1229, 0.5952, 0.7291], ["Zr", 0.2089, 0.5108, 0.6699], ["O", 0.8334, 0.6419, 0.9559], ["O", 0.4856, 0.9826, 0.6408], ["O", 0.7019, 0.1787, 0.9063], ["O", 0.8085, 0.1623, 0.6394], ["O", 0.1409, 0.7191, 0.7984], ["O", 0.1448, 0.9245, 0.748], ["Zr", 0.9538, 0.2053, 0.8015], ["Zr", 0.5025, 0.3186, 0.763], ["Zr", 0.6324, 0.6709, 0.6684], ["O", 0.7438, 0.122, 0.8058], ["O", 0.1527, 0.8179, 0.961], ["O", 0.1849, 0.9692, 0.8023], ["Zr", 0.572, 0.1446, 0.7179], ["Zr", 0.5803, 0.1749, 0.8192], ["Ga", 0.7439, 0.7608, 0.8298], ["O", 0.6315, 0.8125, 0.8082], ["O", 0.0863, 0.1446, 0.8978], ["O", 0.4765, 0.9728, 0.9621], ["O", 0.1382, 0.813, 0.6367], ["O", 0.6352, 0.8242, 0.6985], ["O", 0.0357, 0.0186, 0.6405], ["O", 0.393, 0.9837, 0.9008], ["O", 0.6379, 0.0224, 0.7388], ["Zr", 0.0128, 0.9525, 0.7752], ["Zr", 0.9963, 0.8389, 0.6623], ["O", 0.6692, 0.349, 0.6416], ["O", 0.289, 0.3449, 0.8513], ["Zr", 0.8256, 0.3133, 0.9336], ["O", 0.305, 0.6811, 0.6407], ["O", 0.9925, 0.4079, 0.8011], ["O", 0.5324, 0.3203, 0.9072], ["O", 0.3299, 0.6362, 0.9618], ["Zr", 0.4882, 0.6159, 0.7927], ["O", 0.4154, 0.6046, 0.6856], ["Zr", 0.6874, 0.0144, 0.6685], ["Zr", 0.1931, 0.5119, 0.9348], ["Zr", 0.444, 0.5514, 0.8707], ["Zr", 0.9897, 0.1341, 0.9372], ["O", 0.4705, 0.928, 0.6943], ["O", 0.0279, 0.0564, 0.732], ["O", 0.2171, 0.7741, 0.85], ["O", 0.6631, 0.3553, 0.7319], ["O", 0.4427, 0.1974, 0.6923], ["O", 0.8248, 0.7022, 0.6388], ["Zr", 0.3055, 0.8574, 0.6639], ["Zr", 0.4344, 0.7471, 0.7172], ["O", 0.3465, 0.207, 0.6396], ["O", 0.6621, 0.8429, 0.6414], ["O", 0.4705, 0.9821, 0.7927], ["O", 0.5204, 0.4926, 0.9607], ["O", 0.2889, 0.547, 0.7966], ["O", 0.839, 0.7545, 0.7435], ["Zr", 0.3978, 0.8408, 0.8714], ["O", 0.007, 0.4973, 0.9577], ["O", 0.0049, 0.3525, 0.6839], ["O", 0.3207, 0.2669, 0.7438], ["O", 0.8974, 0.554, 0.6878], ["O", 0.8161, 0.8425, 0.8643], ["O", 0.0092, 0.0121, 0.9631], ["O", 0.572, 0.59, 0.8337], ["O", 0.4187, 0.1637, 0.8499], ["Zr", 0.2588, 0.1639, 0.8301], ["O", 0.2155, 0.6831, 0.6917], ["O", 0.5266, 0.7502, 0.7559], ["O", 0.6919, 0.3168, 0.7854], ["O", 0.2814, 0.4694, 0.8995], ["O", 0.2793, 0.7498, 0.7449], ["O", 0.7055, 0.307, 0.8527], ["Ga", 0.9897, 0.9555, 0.8858], ["O", 0.1761, 0.6674, 0.9142], ["Zr", 0.065, 0.8043, 0.8332], ["Zr", 0.2775, 0.8942, 0.7736], ["Ga", 0.8742, 0.4609, 0.8657], ["O", 0.1007, 0.145, 0.7939], ["O", 0.9986, 0.1974, 0.8414], ["Zr", 0.6417, 0.4866, 0.9326], ["O", 0.1845, 0.3518, 0.6395], ["O", 0.1467, 0.3219, 0.9593], ["O", 0.5326, 0.0111, 0.8517], ["O", 0.525, 0.7687, 0.8869], ["O", 0.1831, 0.2201, 0.6917], ["O", 0.8431, 0.1692, 0.96], ["O", 0.7072, 0.1978, 0.6855], ["Ga", 0.5159, 0.3388, 0.6632], ["Zr", 0.81, 0.9089, 0.7256], ["O", 0.9331, 0.2687, 0.7523], ["Zr", 0.1664, 0.5817, 0.824], ["Zr", 0.3278, 0.9765, 0.9421], ["O", 0.3332, 0.1355, 0.9603], ["O", 0.4277, 0.2242, 0.8002], ["O", 0.0039, 0.3236, 0.9134], ["O", 0.9023, 0.8126, 0.8078]]}, "definitions": "The barrier for holes is the channel's valence edge less the insulator's, and that for electrons is the insulator's conduction edge less the channel's. By our own rule, the glass's valence edge passes over one filled level for every 20 anions, which in oxides usually puts it 0.2 to 0.7 eV under the highest, and with nitrogen can put it further. Its conduction edge passes over up to as many empty levels that are spread over fewer than ten atoms.", "run_times": ["r²SCAN and HSE06 on the channel's crystal (4 atoms): 11 s on 16 vCPUs (Intel Xeon).", "melt, quench and vibrations of the glass with PET-MAD, 6 runs (116 atoms): 1,118 to 2,377 s each on 4 vCPUs (AMD EPYC, Intel Xeon).", "r²SCAN relaxation of the glass in the DFT code, 6 runs (116 atoms): 289 to 874 s each on 16 vCPUs (AMD EPYC, Intel Xeon).", "levels of the glass in the DFT code, once with HSE06 and twice with dielectric-dependent PBE0, 6 runs (116 atoms): 383 to 644 s each on 16 vCPUs (AMD EPYC, Intel Xeon).", "melt and quench of the insulator on the channel with PET-MAD, 10 runs (293 atoms): 792 to 1,807 s each on 16 vCPUs (AMD EPYC, Intel Xeon).", "r²SCAN relaxation of the stack in the DFT code, 10 runs (383 atoms): 392 to 703 s each on 16 vCPUs (AMD EPYC, Intel Xeon)."]}